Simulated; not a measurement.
{"formula": "HfPdAs", "space_group": "P-62m", "property": "phonon spectrum", "method": {"name": "harmonic phonons by finite displacements in r²SCAN", "program": "The DFT code for the forces and phonopy 4.13 for the interpolation, with our own scripts for the force constants and sums", "known_error": "In our tests on crystals that r²SCAN makes metals without moments, the entropy at 298 K was typically 2% from the measured one and at worst 13% too low (13 crystals), the highest optical frequency at Γ, without any longitudinal shift, typically 4% and at worst 14% (14), and the zone's boundary wasn't tested."}, "notes": ["The force constants are from frozen waves at 6 distinct wavevectors, on a superlattice that is at least 13 Å across.", "The electrons are smeared by 0.15 eV, which weakens any anomaly that comes from the Fermi surface.", "The sums over the modes are given whether or not the crystal survives to each temperature, and leave out anharmonicity, thermal expansion and the electrons' part.", "The k-points can move a metal's low modes far: in our tests a denser mesh raised one by half in one metal, and made a large imaginary one real in another.", "An instability that the Fermi surface causes between the calculated wavevectors could be missed, as could a weak one to a uniform strain.", "The Debye temperature is that of a Debye spectrum with the same mean frequency, and can lie far from the usual one, which rests on the sound waves.", "The dispersion's lines are in the reciprocal axes of the conventional cell, and run from Γ up to the wave that doubles the primitive cell. A point with * is interpolated, which is least sure for the lowest branches, and can make a real mode imaginary.", "The values leave out spin–orbit coupling."], "caution": "The crystal's structure or ground state is in some doubt; see the notes after the results.", "structure": {"cell": {"a": 6.697, "c": 3.934}, "sites": [["Hf", "3f", 0.4027, 0, 0], ["Pd", "3g", 0.7342, 0, 0.5], ["As", "1a", 0, 0, 0], ["As", "2d", "1/3", "2/3", 0.5]], "relaxed_in": "r²SCAN", "starting_structure": "a calculated one from the Materials Cloud three-dimensional crystals database, as copied in the data set Massive Atomic Diversity"}, "values": {"has_imaginary_modes": false, "highest_frequency_cm-1": 245, "optical_frequencies_at_gamma_cm-1": [59, 59, 83, 83, 86, 87, 93, 93, 111, 120, 120, 124, 124, 136, 159, 177, 178, 188, 188, 206, 225, 225, 243, 243], "frequencies_at_zone_boundary_cm-1": {"A": [43, 58, 58, 75, 75, 86, 86, 89, 89, 96, 103, 103, 110, 112, 112, 122, 129, 134, 186, 186, 192, 195, 210, 225, 225, 245, 245], "L": [46, 55, 57, 68, 71, 75, 79, 79, 81, 87, 92, 103, 105, 111, 113, 140, 144, 149, 182, 187, 198, 201, 207, 230, 233, 236, 240], "M": [46, 58, 59, 67, 71, 82, 83, 88, 91, 96, 104, 105, 109, 113, 122, 125, 129, 138, 180, 188, 195, 195, 200, 231, 234, 236, 240]}, "dispersion_cm-1": {"(ζ, 0, 0)": {"ζ = 0": [0, 0, 0, 59, 59, 83, 83, 86, 87, 93, 93, 111, 120, 120, 124, 124, 136, 159, 177, 178, 188, 188, 206, 225, 225, 243, 243], "ζ = 1/4*": [28, 34, 58, 63, 71, 77, 83, 86, 87, 90, 94, 110, 117, 117, 122, 123, 136, 149, 179, 181, 192, 194, 202, 228, 230, 240, 242], "ζ = 1/2": [46, 58, 59, 67, 71, 82, 83, 88, 91, 96, 104, 105, 109, 113, 122, 125, 129, 138, 180, 188, 195, 195, 200, 231, 234, 236, 240]}, "(ζ, ζ, 0)": {"ζ = 0": [0, 0, 0, 59, 59, 83, 83, 86, 87, 93, 93, 111, 120, 120, 124, 124, 136, 159, 177, 178, 188, 188, 206, 225, 225, 243, 243], "ζ = 1/3*": [54, 54, 62, 63, 75, 75, 87, 87, 95, 103, 103, 108, 108, 108, 123, 127, 129, 129, 184, 190, 190, 199, 199, 230, 236, 236, 239], "ζ = 1/2": [46, 58, 59, 67, 71, 82, 83, 88, 91, 96, 104, 105, 109, 113, 122, 125, 129, 138, 180, 188, 195, 195, 200, 231, 234, 236, 240]}, "(0, 0, ζ)": {"ζ = 0": [0, 0, 0, 59, 59, 83, 83, 86, 87, 93, 93, 111, 120, 120, 124, 124, 136, 159, 177, 178, 188, 188, 206, 225, 225, 243, 243], "ζ = 1/4": [49, 49, 58, 58, 65, 70, 70, 81, 98, 103, 107, 107, 109, 109, 116, 116, 134, 147, 185, 185, 190, 196, 202, 226, 226, 245, 245], "ζ = 1/2": [43, 58, 58, 75, 75, 86, 86, 89, 89, 96, 103, 103, 110, 112, 112, 122, 129, 134, 186, 186, 192, 195, 210, 225, 225, 245, 245]}}, "density_of_states": {"bin_width_cm-1": 20, "percent_of_modes": [0, 1, 8, 15, 15, 16, 7, 5, 0, 16, 3, 11, 4]}, "mean_frequency_cm-1": 132, "mean_frequency_by_element_cm-1": {"Hf": 97, "Pd": 117, "As": 183}, "debye_temperature_of_the_mean_frequency_K": 254, "widest_gap_cm-1": 18, "branch_groups": [{"branches": 18, "range_cm-1": [0, 159], "kinetic_energy_percent": {"Hf": 46, "Pd": 43, "As": 11}}, {"branches": 5, "range_cm-1": [177, 210], "kinetic_energy_percent": {"As": 79, "Hf": 13}}, {"branches": 4, "range_cm-1": [225, 245], "kinetic_energy_percent": {"As": 75, "Pd": 21}}], "zero_point_energy_meV_per_atom": 24.6, "vibrational_free_energy_meV_per_atom": {"50 K": 24, "100 K": 18, "200 K": -6, "298 K": -42, "600 K": -196, "1000 K": -459}, "vibrational_entropy_J_per_K_mol_atoms": {"50 K": 5.7, "100 K": 15.7, "200 K": 30.2, "298 K": 39.6, "600 K": 56.6, "1000 K": 69.3}, "isochoric_heat_capacity_J_per_K_mol_atoms": {"50 K": 10.4, "100 K": 18.3, "200 K": 22.8, "298 K": 24.0, "600 K": 24.7, "1000 K": 24.9}, "isochoric_specific_heat_at_298_K_J_per_g_K": 0.2, "mean_on_site_force_constant_N_per_m": {"Hf": 117, "Pd": 102, "As": 162}, "rms_displacement_along_one_axis_at_298_K_Å": {"Hf": 0.084, "Pd": 0.092, "As": 0.079}, "rms_displacement_along_one_axis_at_0_K_Å": {"Hf": 0.034, "Pd": 0.04, "As": 0.039}, "rms_displacement_by_axis_at_298_K_Å": {"Hf": {"c": 0.072, "perpendicular to c": 0.089}, "Pd": {"c": 0.1, "perpendicular to c": 0.089}, "As": {"c": 0.078, "perpendicular to c": 0.08}}}, "ground_state": {"method": "r²SCAN", "program": "dft", "energy_above_hull_meV_per_atom": 111, "magnetic_order": "none"}, "notes_on_the_results": {"notes": ["The zone's boundary is listed only where a wave doubles the cell. The softest mode there has 82% of its kinetic energy on Hf and 18% on As, and moves the atoms mostly perpendicular to c. Hf moves furthest.", "The remaining notes are on the crystal's structure and ground state.", "Another structure of this formula, one built by analogy with a form of HfNiAs, in space group Pnma, lies 14 meV per atom below the crystal."]}, "run_times": {"this_property": ["r²SCAN single point (9 atoms, 1,024 k-points): 37 s on 4 vCPUs (AMD EPYC).", "r²SCAN single point, 39 runs: from 45 s (9 atoms, 1,024 k-points) to 20 min (36 atoms, 256 k-points) on 16 vCPUs, summing to 2.4 h.", "phonopy, phonon spectrum and thermal properties from given force constants (9 atoms): 1 s on 4 vCPUs (AMD EPYC).", "phonopy, phonon density of states from given force constants (9 atoms): 2 s on 4 vCPUs (AMD EPYC).", "phonopy, phonon dispersion from given force constants (9 atoms): 1 s on 4 vCPUs (AMD EPYC).", "Together these used 38 vCPU-hours."]}}